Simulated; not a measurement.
{"title": "Selective deposition: Hf(NMe₂)₄ [tetrakis(dimethylamido)hafnium] on a layer of the inhibitor Si(nBu)(OH)₃ [butyltrihydroxysilane] on bare Ru(0001)", "layer": {"each_molecule_binds_by": "Si(nBu)(OH)₃ → SiC₄H₁₁O₃* + ½ H₂", "molecules_in_the_full_cell": 8, "molecules_per_nm2": 5.1, "note": "The layer is taken as given here, whether or not it would form and last at a process's temperature. Its groups differ in their H atoms, and by their shortest bonds the cell has 6 SiC₄H₁₁O₃, 1 SiC₄H₁₂O₃ and 1 SiC₄H₁₀O₃."}, "notation": "A star marks what is bound to the surface, and an inhibitor's group is written as its formula in square brackets.", "series": [{"series": "Selective deposition: Hf(NMe₂)₄ [tetrakis(dimethylamido)hafnium] on a layer of Si(nBu)(OH)₃ [butyltrihydroxysilane] on each surface", "what_changes": "the surface"}, {"series": "Selective deposition: each precursor on a layer of Si(nBu)(OH)₃ [butyltrihydroxysilane] on bare Ru(0001)", "what_changes": "the precursor"}, {"series": "Selective deposition: Hf(NMe₂)₄ [tetrakis(dimethylamido)hafnium] on a layer of each inhibitor on bare Ru(0001)", "what_changes": "the inhibitor"}], "method": {"slab": "The slab was cut from the bulk crystal, with 4 atomic layers. The lowest 2 are held at the bulk's places. Its pattern was then repeated in a wider cell. Learned potentials proposed the layer's packing. For this record DFT relaxed all but the 50 held atoms of the slab's 252 (Ru₁₀₀Si₈C₃₂H₈₈O₂₄), in a periodic cell of 13.49 by 13.49 Å at 120° (1.57 nm²) that is 35 Å high. Those atoms and that height are the full layer's.", "dft": "Plane-wave PAW DFT, with a cutoff of 540 eV (around which the plane waves fade out), a 2×2 mesh of k-points shifted from Γ by 0.5 and 0.5 of a step, Gaussian smearing of 0.2 eV and a dipole correction. Each gas is one molecule in a box, at the same cutoff. Structures were converged on r²SCAN+rVV10's own forces, to 0.05 eV/Å, or at worst 0.1, unless a doubt says otherwise, by our optimiser, in which a learned potential only chooses the next point. Each energy is then a single point with a search for lower electronic states, magnetic ones included. The values in optB88-vdW and rev-vdW-DF2 are such single points on r²SCAN+rVV10's structures, and not those methods' own minima or saddles.", "search": "The structures were proposed by the potential PET-MAD (PET-MAD-S 1.6, learned from r²SCAN without spin), with D3(BJ) added. For binding, the whole precursor was dropped on the layer from up to 40 starts, and the lowest were briefly annealed with the layer. A reaction's own start counts as bound too, unless the potential's way in to it has a hump that would hinder it. A lower start behind such a hump is noted, or listed as a reaction if it binds by over 1.8 eV. Each search's energies count from the lowest, in DFT, of a few forms of the layer alone, among them any lower one that it had itself made. These reactions were searched, unless a note says otherwise: the sort that is fastest on the clean face and up to two others, at the roomiest places that the layer leaves, and the likeliest of a few sorts of attack on the inhibitor. For each, the precursor was lowered into the layer from up to 40 starts, held with its bonds half made, and annealed. The lowest structures were climbed to saddles, or scanned along those bonds. Where the top was low, the precursor was also drawn back out by stages, to look for a higher point on its way in. DFT then converged the best path's top and its products, but didn't follow the path between them. A saddle has a negative curvature in DFT along the reacting bonds, and may have soft unstable motions besides. Where none was reached, the top is a structure that springs held, without the springs' energy, which can lie above or below the true saddle. Where the way in has a top too, the values are for the one whose free energy at 500 K is estimated to be higher, and each rate takes whichever is higher by its own method and temperature. One search or more was repeated with springs that keep the face's reacting atoms or the attacked inhibitor in place, as its first path had strayed. That can also bar a real path, such as one that pulls an atom out of the face. A second learned potential also annealed some of the best structures, and its structure is used where DFT found that clearly lower. Where that had lowered a saddle much, its products were also relaxed from there, and are given if they're clearly lower. A lower pose or path, or another reaction altogether, may exist.", "states": "All of these are r²SCAN+rVV10's, unless a key names another method. An atom's number is its place in the cell, and a bonded neighbour is any atom within about 1.3 times the sum of the covalent radii, which at a saddle can be a mere contact. Energies count from the surface before the step, with any arriving gas far away. Atoms' moments are Hirshfeld's. The dipole is the whole cell's, and is positive where its positive end is on top. The room above a site is the mean distance to the inhibitors' nearest heavy atom from points 1.5, 3 and 4.5 Å above it, each counted up to 6 Å. Positions are those of the precursor and the atoms that hold it, with the vacuum along +z.", "rates": "Rates are by transition-state theory, from each named method's energies on r²SCAN+rVV10's structures, with a value for each temperature. The spread is the range of the methods' logarithms. rev-vdW-DF2 and optB88-vdW are close kin, so their agreement shows little. Gases are ideal, with their translation, rigid rotation, symmetry number and spin. Estimated vibrations come from a rule of ours, which turns a gas's rigid motions into soft vibrations and is fitted to calculated ones, so their prefactors are only typical ones. On 919 calculated states, most of them outside that fit, it misses the free energy's thermal part by 12% on average (about 13-fold in a rate at 280 °C), and by far more with bulky ligands, so it's shifted to match a like calculated state where there is one. For a bulky precursor that is bonded or reacting on an insulator's layer, that shift instead comes from fits of ours to how tightly its structure is held, made on about 4,000 calculated states. With each face left out in turn, they miss those states' thermal part by 5% on average (about threefold in a rate at 250 °C). They're less sure in the most crowded states, and at a top that is no saddle. On a conductor's layer the same fits are used, and are less sure, since they were made on insulators. They're corrected there by half of their mean miss on the clean face, for that precursor or else for others. Every site is taken to cover 0.2 nm², to match the calculated one, to ignore its neighbours and to trap each molecule that strikes it while it's empty. Desorption follows from that by detailed balance. “At once” marks a constant over kT/h, about 10¹³ s⁻¹, where this theory fails and no spread is given. A reaction's rate is how fast an unreacted site is converted for good, if that were its only reaction. A product can fall back until its by-product leaves, or until a further step uses it up, which is assumed to take a second. Only the time that a site spends unreacted is counted, so a rate can exceed that step's. An H atom that splits off an arriving molecule on a metal is assumed not to return. The rate includes the wait for a molecule, so it can't exceed the collisions, and methods that all reach that limit may still differ on the barrier. Tunnelling, other conformers and a weakly bound molecule's free gliding are left out, so the spread isn't the whole error. These are single steps on an ideal face, and not rates of growth."}, "known_errors": ["This method's transition states missed our check against measurements: r²SCAN+rVV10 put 18 of 19, mostly of small molecules on silicon and metals, lower against the gas than experiments do, and was off by 0.38 eV on average (76% of their mean size, or 3.7 decades in a rate at 250 °C), and rev-vdW-DF2 by 0.30 eV (59%). A second check judged r²SCAN+rVV10's mean errors by pass marks that we fixed beforehand. Its measurements are mostly of small molecules, and its desorptions mostly of weakly bound ones, near 200 K. The 55 free-energy barriers to desorption from metals were 22% off, mostly too high, which passes, but is no better than guessing one value for all (rev-vdW-DF2 was 30% off, mostly too low, and misses). Without Au and Ag r²SCAN+rVV10's error is 32%, which would miss. The 31 on bare oxides and graphite were 18% off, which passes (rev-vdW-DF2 was 29% off, and misses). The 20 prefactors of desorption were 1.5 decades off, mostly too high, which only just passes, but is no better than guessing one value for all. The 16 free-energy barriers to a first reaction on metals were 26% off, mostly too low, which misses (rev-vdW-DF2 was 26% off, mostly too low, and misses). The 14 free-energy barriers to a layer's decomposition on metals were 51% off, mostly too high, which misses, and is no better than guessing one value for all (rev-vdW-DF2 was 50% off, and misses). The worst was four times too high, in a perfect layer that left its fragments no free site, and 3 more layers gave no value. The 10 chances that a precursor reacts at a collision were 4.2 decades off, too high in 8, which misses, and is no better than guessing one value for all (rev-vdW-DF2 was 4.0 decades off, too high in 8, and misses). About half of those references are our estimates from the dose that saturates a face, whereas the calculation is for its best site. The 12 chances that H₂ or CH₄ reacts at a collision with a metal were 1.6 decades off, too high in 12, which passes (rev-vdW-DF2 was 1.0 decades off, too high in 10, and passes). The 43 full layers' densities were 27% off, which misses. On metals the outcome was right for 42 of 43 molecules that react on heating, and 18 of 27 that leave whole, which misses. Another 5 of its slowest cases hadn't ended. No rate was checked for a precursor of Mo, Ru or Hf, on a native oxide, or for any precursor on a layer.", "The layer is one packing in a small periodic cell, on an ideal slab, and a missing molecule repeats in every cell. A real layer has a range of gaps, and boundaries and dirt, and can spread aside to make room. A co-reactant can also change it, as by hydrolysing a silane's remaining ligands. So these numbers don't say whether a real film grows. No barrier in a layer has been checked against a measurement.", "Forty cases on layers were searched again, from another seed and with twice the effort. In r²SCAN+rVV10, 76 bound states moved by 0.06 eV on average (5% of the binding), and three were lower by 0.2 to 0.9 eV. 126 reactions' tops moved by 0.15 eV (13% of their mean distance from the gas's level): 12 were lower by 0.2 to 1.3 eV, and 14 higher by 0.2 to 1.0. So the fastest rate at 250 °C moved over a hundredfold on 17 of 75 faces. Both searches share their potentials and their rules for sites, and can miss the same path.", "Outside the rates, energies are electronic ones, extrapolated to no smearing, with no zero-point, thermal or entropy terms and no spin–orbit coupling. They hold for this slab and coverage, and the slab's size wasn't varied for this case.", "These are calculated steps on ideal slabs, and no forecast of whether or where a film grows, even where the methods agree. A rule that we built on such steps called 22 of 50 published cases of selective deposition rightly (44%), where always saying “no selectivity” gets 25."], "on_the_full_layer": {"the_layer_alone": {"room_above_the_roomiest_site_Å": 2.4, "work_function_eV": 3.37, "dipole_e_Å": 1.47}, "binding": {"value": {"quantity": "adsorption energy of the whole precursor, which is negative where it binds", "eV": {"r²SCAN+rVV10": -0.67, "optB88-vdW": -0.87, "rev-vdW-DF2": -0.58}, "agreement": "The slab's 3 methods with dispersion agree on the sign, and span 0.29 eV, or 43% of r²SCAN+rVV10's value."}, "held_by": "no bond or hydrogen bond, going by distances", "shortest_distances_Å": {"its Hf to an inhibitor's H": 3.2}, "height_of_its_Hf_above_the_undisturbed_layer's_highest_heavy_atom_Å": 2.8, "bader_charge_of_the_bound_molecule_e": 0.02}, "reactions": [{"sort": "scission of one of its C–H bonds", "equation": "Hf(NMe₂)₄ → C₈H₂₃HfN₄* + H*, by C–H scission"}, {"sort": "scission of its Hf–NMe₂ bond", "equation": "Hf(NMe₂)₄ → Hf(NMe₂)₃* + NMe₂*"}, {"sort": "an attack at the inhibitor's own O–H", "equation": "[C₄H₁₁O₃Si]H* + Hf(NMe₂)₄ → [C₄H₁₁O₃Si]Hf(NMe₂)₃* + HNMe₂"}], "rates": {"celsius": [150, 250, 350], "gas_pressure_Pa": 10, "log10_collisions_with_a_site_per_second": [4.1, 4.1, 4.0], "the_whole_molecule": {"vibrations": "estimated", "entropy_of_adsorption_J_per_mol_K_at_250_C_and_1_bar": -215, "desorption": {"log10_rate_constant_per_second": {"r²SCAN+rVV10": [12.4, "at once", "at once"], "rev-vdW-DF2": ["at once", "at once", "at once"], "optB88-vdW": [10.0, 11.8, 13.0]}}, "log10_share_of_sites_taken_if_it_did_not_react": {"r²SCAN+rVV10": [-8.3, -9.6, -10.5], "rev-vdW-DF2": [-9.4, -10.6, -11.3], "optB88-vdW": [-5.9, -7.7, -8.9], "spread": [3.5, 2.9, 2.4]}}, "reactions": [{"equation": "Hf(NMe₂)₄ → C₈H₂₃HfN₄* + H*, by C–H scission"}, {"equation": "Hf(NMe₂)₄ → Hf(NMe₂)₃* + NMe₂*"}, {"equation": "[C₄H₁₁O₃Si]H* + Hf(NMe₂)₄ → [C₄H₁₁O₃Si]Hf(NMe₂)₃* + HNMe₂, where the inhibitor's group is in square brackets", "vibrations": "estimated", "over_its_transition_state_from_the_bound_molecule": {"log10_prefactor_per_second_at_250_C": 9.8, "arrhenius_activation_energy_eV_at_250_C": {"r²SCAN+rVV10": 1.57, "rev-vdW-DF2": 1.7, "optB88-vdW": 1.56}, "log10_rate_constant_per_second": {"r²SCAN+rVV10": [-8.8, -5.3, -2.8], "rev-vdW-DF2": [-10.4, -6.6, -3.9], "optB88-vdW": [-8.7, -5.2, -2.8], "spread": [1.7, 1.4, 1.1]}}, "log10_reverse_rate_constant_per_second": {"r²SCAN+rVV10": [3.9, 5.8, 7.2], "rev-vdW-DF2": [5.4, 7.0, 8.1], "optB88-vdW": [4.6, 6.4, 7.6], "spread": [1.5, 1.2, 0.9]}, "log10_chance_that_a_colliding_molecule_reacts_before_it_leaves": {"r²SCAN+rVV10": [-21.2, -19.0, -17.4], "rev-vdW-DF2": [-24.0, -21.2, -19.3], "optB88-vdW": [-18.7, -17.0, -15.7], "spread": [5.3, 4.2, 3.6]}, "log10_rate_per_site_per_second_if_it_were_the_only_reaction": {"r²SCAN+rVV10": [-17.1, -14.9, -13.3], "rev-vdW-DF2": [-19.9, -17.1, -15.2], "optB88-vdW": [-14.6, -12.9, -11.7], "spread": [5.3, 4.2, 3.5]}}]}}, "on_the_layer_with_one_molecule_missing": {"the_layer_alone": {"room_above_the_roomiest_site_Å": 2.9, "work_function_eV": 3.14, "dipole_e_Å": 1.68}, "binding": {"value": {"quantity": "adsorption energy of the whole precursor, which is negative where it binds", "eV": {"r²SCAN+rVV10": -0.63, "optB88-vdW": -0.84, "rev-vdW-DF2": -0.53}, "agreement": "The slab's 3 methods with dispersion agree on the sign, and span 0.31 eV, or 49% of r²SCAN+rVV10's value."}, "held_by": "no bond or hydrogen bond, going by distances", "shortest_distances_Å": {"its H to an inhibitor's H": 2.27}, "height_of_its_Hf_above_the_undisturbed_layer's_highest_heavy_atom_Å": 2.7, "bader_charge_of_the_bound_molecule_e": 0.02, "notes_on_the_results": {"doubts": ["The search met a form of the layer that lies 0.64 eV below the one that it was given, and its energies count from that."]}}, "reactions": [{"sort": "scission of one of its C–H bonds", "equation": "Hf(NMe₂)₄ → C₈H₂₃HfN₄* + H*, by C–H scission"}, {"sort": "scission of its Hf–NMe₂ bond", "equation": "Hf(NMe₂)₄ → Hf(NMe₂)₃* + NMe₂*"}, {"sort": "an attack at the inhibitor's own O–H", "equation": "[C₄H₁₀O₃Si]H* + Hf(NMe₂)₄ → [C₄H₁₀O₃Si]Hf(NMe₂)₃* + HNMe₂", "outcome": "DFT converged a saddle, which in the learned potential leads from the whole precursor to the products. On the way in between the inhibitors, the potential found no hump that lay above both its own top of the reaction and a level 1.1 eV under the gas.", "doubts": ["Some of these results are doubtful; see the notes after them."], "values": [{"quantity": "energy of the saddle, from the layer and the gas apart", "eV": {"r²SCAN+rVV10": 0.41, "optB88-vdW": -0.05, "rev-vdW-DF2": 0.49}, "agreement": "The slab's 3 methods with dispersion disagree on the sign, and span 0.54 eV, or 132% of r²SCAN+rVV10's value."}, {"quantity": "barrier, from the bound precursor to the saddle", "eV": {"r²SCAN+rVV10": 1.04, "optB88-vdW": 0.79, "rev-vdW-DF2": 1.02}, "agreement": "The slab's 3 methods with dispersion span 0.25 eV, or 24% of r²SCAN+rVV10's value."}, {"quantity": "reaction energy with all the products on the surface, from the layer and the gas apart", "eV": {"r²SCAN+rVV10": -0.57, "optB88-vdW": -0.92, "rev-vdW-DF2": -0.32}, "agreement": "The slab's 3 methods with dispersion agree on the sign, and span 0.60 eV, or 105% of r²SCAN+rVV10's value."}, {"quantity": "reaction energy with its last product in the gas, from the layer and the gas apart", "eV": {"r²SCAN+rVV10": -0.18, "optB88-vdW": -0.56, "rev-vdW-DF2": -0.13}, "agreement": "The slab's 3 methods with dispersion agree on the sign, and span 0.43 eV, or 239% of r²SCAN+rVV10's value."}], "states": [{"state": "the reaction's top", "energy_eV": 0.41, "lengths_Å": {"H176–N236": 1.14, "Hf234–O175": 3.16, "O175–H176": 1.37, "Hf234–N236": 2.2}, "height_of_its_Hf_above_the_undisturbed_layer's_highest_heavy_atom_Å": 0.4, "other_changes_among_the_surface's_own_bonds": "O156–H157 parted", "bonded_neighbours_Å": {"O175": "Si158 1.59", "H176": "N236 1.14", "Hf234": "N263 2.00, N254 2.01, N245 2.01, N236 2.20", "N236": "H176 1.14, C237 1.46, C235 1.47, Hf234 2.20"}, "bader_charges_e": {"O175": -1.56, "H176": 0.54, "Hf234": 2.41, "N236": -1.26}, "work_function_eV": 2.8, "dipole_e_Å": 1.99}, {"state": "the products on the surface", "energy_eV": -0.57, "lengths_Å": {"H176–N236": 1.02, "Hf234–O175": 2.08, "O175–H176": 2.4, "Hf234–N236": 2.4}, "height_of_its_Hf_above_the_undisturbed_layer's_highest_heavy_atom_Å": -0.4, "other_changes_among_the_surface's_own_bonds": "O156–H157 parted", "bonded_neighbours_Å": {"O175": "Si158 1.61, Hf234 2.08", "H176": "N236 1.02", "Hf234": "N263 2.04, N245 2.05, N254 2.07, N236 2.40, O175 2.08", "N236": "H176 1.02, C237 1.47, C235 1.48, Hf234 2.40"}, "bader_charges_e": {"O175": -1.56, "H176": 0.41, "Hf234": 2.5, "N236": -1.12}, "work_function_eV": 3.5, "dipole_e_Å": 1.38}, {"state": "the surface without what leaves", "energy_eV": -0.18, "lengths_Å": {"Hf234–O175": 1.99}, "height_of_its_Hf_above_the_undisturbed_layer's_highest_heavy_atom_Å": -0.4, "other_changes_among_the_surface's_own_bonds": "O156–H157 parted", "bonded_neighbours_Å": {"O175": "Si158 1.63, Hf234 1.99", "Hf234": "O175 1.99, N245 2.02, N263 2.03, N254 2.04"}, "bader_charges_e": {"O175": -1.54, "Hf234": 2.47}, "work_function_eV": 3.3, "dipole_e_Å": 1.55}], "positions_Å": {"the reaction's top": "Si158 4.04 3.29 16.34; O175 3.93 3.38 17.93; H176 4.75 2.45 18.50; Hf234 3.74 1.88 20.71; C235 5.10 0.39 18.35; N236 5.25 1.62 19.12; C237 6.64 1.98 19.35; H238 5.49 -0.47 18.89; H239 4.04 0.23 18.13; H240 5.61 0.48 17.38; H241 7.16 1.23 19.96; H242 6.70 2.94 19.87; H243 7.17 2.08 18.40; C244 0.74 0.96 20.77; N245 1.77 1.85 20.28; C246 1.19 2.93 19.50; H247 0.16 0.53 19.95; H248 1.17 0.14 21.35; H249 0.02 1.49 21.42; H250 1.98 3.56 19.06; H251 0.53 3.55 20.12; H252 0.59 2.54 18.67; C253 3.72 -0.98 21.28; N254 4.03 0.30 21.90; C255 4.46 0.14 23.27; H256 2.93 -1.52 21.82; H257 4.60 -1.64 21.23; H258 3.37 -0.84 20.25; H259 4.66 1.12 23.72; H260 3.69 -0.36 23.87; H261 5.38 -0.46 23.34; C262 5.44 3.54 22.48; N263 4.13 3.47 21.87; C264 3.27 4.57 22.26; H265 6.04 2.66 22.21; H266 6.00 4.43 22.15; H267 5.38 3.56 23.58; H268 2.29 4.46 21.80; H269 3.14 4.60 23.35; H270 3.69 5.53 21.94"}, "notes_on_the_results": {"doubts": ["Its product is a neutral HfSiC₁₀H₂₉N₃O₃ with no bond to the face or the layer, which could desorb. That wasn't calculated, so its rate isn't that of anything's staying, and leaves out any escape before that product falls back.", "The search met a form of the layer that lies 0.64 eV below the one that it was given, and its energies count from that."]}}], "rates": {"celsius": [150, 250, 350], "gas_pressure_Pa": 10, "log10_collisions_with_a_site_per_second": [4.1, 4.1, 4.0], "the_whole_molecule": {"vibrations": "estimated", "entropy_of_adsorption_J_per_mol_K_at_250_C_and_1_bar": -215, "desorption": {"log10_rate_constant_per_second": {"r²SCAN+rVV10": [12.9, "at once", "at once"], "rev-vdW-DF2": ["at once", "at once", "at once"], "optB88-vdW": [10.5, 12.1, "at once"]}}, "log10_share_of_sites_taken_if_it_did_not_react": {"r²SCAN+rVV10": [-8.8, -10.0, -10.8], "rev-vdW-DF2": [-10.0, -11.0, -11.7], "optB88-vdW": [-6.3, -8.0, -9.2], "spread": [3.7, 3.0, 2.5]}}, "reactions": [{"equation": "Hf(NMe₂)₄ → C₈H₂₃HfN₄* + H*, by C–H scission"}, {"equation": "Hf(NMe₂)₄ → Hf(NMe₂)₃* + NMe₂*"}, {"equation": "[C₄H₁₀O₃Si]H* + Hf(NMe₂)₄ → [C₄H₁₀O₃Si]Hf(NMe₂)₃* + HNMe₂, where the inhibitor's group is in square brackets", "vibrations": "estimated", "over_its_transition_state_from_the_bound_molecule": {"log10_prefactor_per_second_at_250_C": 10.2, "arrhenius_activation_energy_eV_at_250_C": {"r²SCAN+rVV10": 0.98, "rev-vdW-DF2": 0.97, "optB88-vdW": 0.73}, "log10_rate_constant_per_second": {"r²SCAN+rVV10": [-1.5, 0.7, 2.3], "rev-vdW-DF2": [-1.3, 0.9, 2.4], "optB88-vdW": [1.5, 3.2, 4.3], "spread": [3.0, 2.5, 2.0]}}, "log10_reverse_rate_constant_per_second": {"r²SCAN+rVV10": [2.4, 4.7, 6.3], "rev-vdW-DF2": [4.5, 6.4, 7.7], "optB88-vdW": [3.7, 5.8, 7.2], "spread": [2.1, 1.7, 1.4]}, "desorption_of_its_by_product": "at once", "log10_chance_that_a_colliding_molecule_reacts_before_it_leaves": {"r²SCAN+rVV10": [-14.4, -13.4, -12.6], "rev-vdW-DF2": [-15.4, -14.2, -13.3], "optB88-vdW": [-9.0, -9.0, -8.9], "spread": [6.4, 5.2, 4.4]}, "log10_rate_per_site_per_second_if_it_were_the_only_reaction": {"r²SCAN+rVV10": [-10.2, -9.3, -8.6], "rev-vdW-DF2": [-11.2, -10.1, -9.2], "optB88-vdW": [-4.8, -4.9, -4.9], "spread": [6.4, 5.2, 4.3]}}]}}, "run_times": ["annealing of the layer with the learned potential PET-MAD and D3(BJ), 2 runs (233 to 252 atoms): 1,006 to 2,333 s each on 16 vCPUs (Intel Xeon).", "search for the precursor's poses on the layer with the learned potential PET-MAD and D3(BJ) (289 atoms): 1,435 s on 32 vCPUs (AMD EPYC).", "search for the precursor's reaction in the layer with the learned potential PET-MAD and D3(BJ), 4 runs (289 atoms): 2,123 to 2,706 s each on 32 vCPUs (AMD EPYC).", "r²SCAN+rVV10 relaxation of a molecule in the DFT code, with the learned potential PET-MAD choosing the steps (37 atoms): 101 s on 16 vCPUs (AMD EPYC).", "r²SCAN+rVV10 single point of a molecule in the DFT code, with a search for lower electronic states (37 atoms): 54 s on 16 vCPUs (AMD EPYC).", "r²SCAN+rVV10 relaxation, with the learned potential PET-MAD choosing the steps, 10 runs (260 to 289 atoms): 224 to 2,150 s each on 32 vCPUs (AMD EPYC, Intel Xeon).", "anneals by molecular dynamics, and relaxations with a learned potential, and not DFT, 4 runs (270 to 289 atoms): 67 to 223 s each on one shared H100.", "r²SCAN+rVV10 relaxation, with the learned potential PET-MAD choosing the steps, 6 runs (233 to 252 atoms): 144 to 2,148 s each on 16 vCPUs (AMD EPYC, Intel Xeon).", "r²SCAN+rVV10 single point, with a search for lower electronic states, 15 runs (233 to 289 atoms): 1,590 to 5,169 s each on 32 vCPUs (AMD EPYC, Intel Xeon).", "r²SCAN+rVV10 held relaxation, with the learned potential PET-MAD choosing the steps, 4 runs (270 to 289 atoms): 378 to 1,471 s each on 32 vCPUs (AMD EPYC, Intel Xeon).", "r²SCAN+rVV10 search for a saddle in the DFT code, with the learned potential PET-MAD choosing the steps, 4 runs (270 to 289 atoms): 439 to 1,787 s each on 32 vCPUs (AMD EPYC, Intel Xeon).", "r²SCAN+rVV10 relaxation of a molecule in the DFT code, with the learned potential PET-MAD choosing the steps (10 atoms): 20 s on 8 vCPUs (AMD EPYC).", "r²SCAN+rVV10 single point of a molecule in the DFT code, with a search for lower electronic states (10 atoms): 21 s on 8 vCPUs (AMD EPYC).", "rev-vdW-DF2 single point, with a search for lower electronic states, 15 runs (233 to 289 atoms): 642 to 2,917 s each on 32 vCPUs (AMD EPYC, Intel Xeon).", "optB88-vdW single point, with a search for lower electronic states, 15 runs (233 to 289 atoms): 594 to 1,995 s each on 32 vCPUs (AMD EPYC, Intel Xeon).", "rev-vdW-DF2 single point of a molecule in the DFT code, with a search for lower electronic states (37 atoms): 31 s on 16 vCPUs (AMD EPYC).", "optB88-vdW single point of a molecule in the DFT code, with a search for lower electronic states (37 atoms): 23 s on 16 vCPUs (AMD EPYC).", "rev-vdW-DF2 single point of a molecule in the DFT code, with a search for lower electronic states (10 atoms): 14 s on 8 vCPUs (AMD EPYC).", "optB88-vdW single point of a molecule in the DFT code, with a search for lower electronic states (10 atoms): 15 s on 8 vCPUs (AMD EPYC).", "search for the precursor's poses on the layer with the learned potential PET-MAD and D3(BJ) (270 atoms): 2,017 s on 16 vCPUs (Intel Xeon).", "search for the precursor's reaction in the layer with the learned potential PET-MAD and D3(BJ), 3 runs (270 atoms): 4,006 to 10,828 s each on 16 vCPUs (AMD EPYC, Intel Xeon)."]}